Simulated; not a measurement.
{"formula": "Y3NS3", "space_group": "Pnma", "property": "band gap under pressure", "method": {"name": "r²SCAN, from cells of slightly less and more volume with the shape and atoms relaxed, at 0 K", "program": "dft", "known_error": "In our tests of r²SCAN on nine mostly stiff crystals without moments, the gap's dE/d ln V was on average 1.0 eV from the measured one and its dE/dP 7 meV per GPa, though a soft crystal's error per GPa can be many times that."}, "notes": ["The remaining notes are on the crystal's structure and ground state.", "The gap in r²SCAN is typically 20 to 30% too narrow, by our tests."], "caution": "The crystal's structure or ground state is in some doubt; see the notes after the results.", "structure": {"cell": {"a": 11.947, "b": 3.82, "c": 12.906}, "sites": [["Y", "4c", 0.0486, 0.25, 0.1419], ["Y", "4c", 0.0644, 0.25, 0.6324], ["Y", "4c", 0.2101, 0.25, 0.8589], ["N", "4c", 0.033, 0.25, 0.798], ["S", "4c", 0.0947, 0.25, 0.4033], ["S", "4c", 0.2764, 0.25, 0.1919], ["S", "4c", 0.3673, 0.25, 0.4904]], "relaxed_in": "r²SCAN", "starting_structure": "a calculated one from the Alexandria database"}, "values": {"gap_slope_with_pressure_meV_per_GPa": -58.1, "gap_slope_with_log_volume_eV": 4.2, "least_direct_gap_slope_with_log_volume_eV": 4.2, "hydrostatic_bulk_modulus_GPa": 72.3}, "ground_state": {"method": "r²SCAN", "program": "dft", "energy_above_hull_meV_per_atom": 9, "band_gap_eV": 1.82, "magnetic_order": "none"}, "notes_on_the_results": {"notes": ["With 2% less and more volume (steps of 0.02 in ln V), and the shape and atoms relaxed, the pressure changes by +1.51 and −1.38 GPa, which is a bulk modulus of 72.3 GPa. Each 1% of volume changes a by 0.34%, b by 0.21% and c by 0.45%.", "The r²SCAN gap changes by −87 meV when squeezed and by +81 meV when stretched, so dE/d ln V is 4.20 eV and dE/dP is −58.1 meV per GPa.", "The gap stays direct, so the least direct gap has nearly the same slope.", "The remaining notes are on the crystal's structure and ground state.", "Learned potentials relaxed some other structures of this formula and put them higher, and DFT didn't calculate them, so one may still be lower."]}, "run_times": {"this_property": ["r²SCAN relaxation in a fixed cell, 6 runs (28 atoms, 84 k-points): from 23 s (3 steps) to 36 s (5 steps) on 16 vCPUs, summing to 3.0 min.", "r²SCAN single point with band energies, 3 runs (28 atoms, 20 k-points, bands at 14 k-points): 8 to 12 s each on 16 vCPUs (AMD EPYC), summing to 31 s.", "Together these used 56 vCPU-minutes."]}}